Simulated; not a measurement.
{"formula": "Ti2CoRhSb2", "space_group": "Pm", "property": "electric field gradients and quadrupole couplings", "method": {"name": "r²SCAN", "program": "dft", "known_error": "In our tests on 74 crystals, 83 quadrupole couplings of various elements lay typically 10% from the measured ones, and within 25% four times in five, though small ones can be far off."}, "notes": ["The gradients are for atoms at rest. Vzz is the tensor's principal value of largest size. A coupling is the size of eQVzz/h, for the isotope's tabulated quadrupole moment Q (Stone, IAEA, INDC(NDS)-0833, 2021). A site's number counts its element's sites in the structure's order.", "Spin–orbit coupling is left out, which can move the gradients at and beside Sb. In our tests it moved some heavy elements' by next to nothing, and Bi's in Bi₂Se₃ by over half.", "The remaining notes are on the crystal's structure and ground state.", "r²SCAN puts the magnetic metals Cr, Fe and Co too low in energy beside many of their compounds, so one that has been made can seem unstable, most of all where that element is among its competing phases."], "caution": "Some of these results are doubtful; see the notes after them.", "values": {"sites": {"Ti1": {"Vzz_1e21_V_per_m2": -0.191, "asymmetry": 0.01, "isotope": "49Ti", "quadrupole_coupling_size_MHz": 1.14, "highest_NQR_line_MHz": 0.245}, "Ti2": {"Vzz_1e21_V_per_m2": 0.28, "asymmetry": 0.1, "isotope": "49Ti", "quadrupole_coupling_size_MHz": 1.7, "highest_NQR_line_MHz": 0.364}, "Ti3": {"Vzz_1e21_V_per_m2": 0.194, "asymmetry": 0.03, "isotope": "49Ti", "quadrupole_coupling_size_MHz": 1.16, "highest_NQR_line_MHz": 0.248}, "Ti4": {"Vzz_1e21_V_per_m2": 0.199, "asymmetry": 0.11, "isotope": "49Ti", "quadrupole_coupling_size_MHz": 1.19, "highest_NQR_line_MHz": 0.254}, "Ti5": {"Vzz_1e21_V_per_m2": 0.175, "asymmetry": 0.9, "isotope": "49Ti", "quadrupole_coupling_size_MHz": 1.04, "highest_NQR_line_MHz": 0.204}, "Ti6": {"Vzz_1e21_V_per_m2": 0.34, "asymmetry": 0.26, "isotope": "49Ti", "quadrupole_coupling_size_MHz": 2.03, "highest_NQR_line_MHz": 0.433}, "Ti7": {"Vzz_1e21_V_per_m2": -0.3, "asymmetry": 0.96, "isotope": "49Ti", "quadrupole_coupling_size_MHz": 1.81, "highest_NQR_line_MHz": 0.35}, "Ti8": {"Vzz_1e21_V_per_m2": -0.28, "asymmetry": 0.13, "isotope": "49Ti", "quadrupole_coupling_size_MHz": 1.68, "highest_NQR_line_MHz": 0.359}, "Co1": {"Vzz_1e21_V_per_m2": -0.26, "asymmetry": 0.32, "isotope": "59Co", "quadrupole_coupling_size_MHz": 2.69, "highest_NQR_line_MHz": 0.57}, "Co2": {"Vzz_1e21_V_per_m2": -0.89, "asymmetry": 0.16, "isotope": "59Co", "quadrupole_coupling_size_MHz": 9.08, "highest_NQR_line_MHz": 1.94}, "Co3": {"Vzz_1e21_V_per_m2": -0.22, "asymmetry": 0.56, "isotope": "59Co", "quadrupole_coupling_size_MHz": 2.23, "highest_NQR_line_MHz": 0.462}, "Co4": {"Vzz_1e21_V_per_m2": -0.89, "asymmetry": 0.04, "isotope": "59Co", "quadrupole_coupling_size_MHz": 9.02, "highest_NQR_line_MHz": 1.93}, "Rh1": {"Vzz_1e21_V_per_m2": 0.78, "asymmetry": 0.35}, "Rh2": {"Vzz_1e21_V_per_m2": -0.27, "asymmetry": 0.26}, "Rh3": {"Vzz_1e21_V_per_m2": -0.099, "asymmetry": 0.05}, "Rh4": {"Vzz_1e21_V_per_m2": 0.73, "asymmetry": 0.39}, "Sb1": {"Vzz_1e21_V_per_m2": 1.6, "asymmetry": 0.04, "Vzz_axis": "towards a neighbouring Co", "isotope": "121Sb", "quadrupole_coupling_size_MHz": 21.0, "highest_NQR_line_MHz": 6.29}, "Sb2": {"Vzz_1e21_V_per_m2": -1.08, "asymmetry": 0.86, "Vzz_axis": "along c (towards a neighbouring Rh)", "isotope": "121Sb", "quadrupole_coupling_size_MHz": 14.2, "highest_NQR_line_MHz": 3.85}, "Sb3": {"Vzz_1e21_V_per_m2": -1.16, "asymmetry": 0.48, "Vzz_axis": "along c (towards a neighbouring Co)", "isotope": "121Sb", "quadrupole_coupling_size_MHz": 15.3, "highest_NQR_line_MHz": 4.4}, "Sb4": {"Vzz_1e21_V_per_m2": 0.75, "asymmetry": 0.55, "Vzz_axis": "along c (towards a neighbouring Co)", "isotope": "121Sb", "quadrupole_coupling_size_MHz": 9.83, "highest_NQR_line_MHz": 2.8}, "Sb5": {"Vzz_1e21_V_per_m2": -1.21, "asymmetry": 0.49, "Vzz_axis": "towards a neighbouring Co", "isotope": "121Sb", "quadrupole_coupling_size_MHz": 16.0, "highest_NQR_line_MHz": 4.59}, "Sb6": {"Vzz_1e21_V_per_m2": -0.78, "asymmetry": 0.41, "Vzz_axis": "at 83° to its shortest bond (to Co)", "isotope": "121Sb", "quadrupole_coupling_size_MHz": 10.2, "highest_NQR_line_MHz": 2.98}, "Sb7": {"Vzz_1e21_V_per_m2": 1.3, "asymmetry": 0.39, "Vzz_axis": "towards a neighbouring Rh", "isotope": "121Sb", "quadrupole_coupling_size_MHz": 17.1, "highest_NQR_line_MHz": 4.98}, "Sb8": {"Vzz_1e21_V_per_m2": -0.41, "asymmetry": 0.35, "Vzz_axis": "at 58° to its shortest bond (to Co)", "isotope": "121Sb", "quadrupole_coupling_size_MHz": 5.35, "highest_NQR_line_MHz": 1.57}}}, "structure": {"cell": {"a": 7.336, "b": 4.224, "c": 14.042, "beta": 99.83}, "sites": [["Ti", "1a", 0, 0, 0], ["Ti", "1a", 0.2436, 0, 0.7512], ["Ti", "1a", 0.492, 0, 0.5024], ["Ti", "1a", 0.7458, 0, 0.2432], ["Ti", "1b", 0.0031, 0.5, 0.5034], ["Ti", "1b", 0.2449, 0.5, 0.2435], ["Ti", "1b", 0.4998, 0.5, 0.0028], ["Ti", "1b", 0.7563, 0.5, 0.7546], ["Co", "1a", 0.1854, 0, 0.5651], ["Co", "1a", 0.6863, 0, 0.0624], ["Co", "1a", 0.9398, 0, 0.8156], ["Co", "1b", 0.1857, 0.5, 0.0611], ["Rh", "1a", 0.4317, 0, 0.3087], ["Rh", "1b", 0.4362, 0.5, 0.8147], ["Rh", "1b", 0.6861, 0.5, 0.5661], ["Rh", "1b", 0.9354, 0.5, 0.3092], ["Sb", "1a", 0.1234, 0, 0.3808], ["Sb", "1a", 0.3706, 0, 0.1181], ["Sb", "1a", 0.6344, 0, 0.8791], ["Sb", "1a", 0.8828, 0, 0.6307], ["Sb", "1b", 0.1179, 0.5, 0.878], ["Sb", "1b", 0.3641, 0.5, 0.6248], ["Sb", "1b", 0.6231, 0.5, 0.3758], ["Sb", "1b", 0.8721, 0.5, 0.1183]], "relaxed_in": "r²SCAN", "starting_structure": "a calculated one from the Open Quantum Materials Database"}, "ground_state": {"method": "r²SCAN", "program": "dft", "energy_above_hull_meV_per_atom": 13, "magnetic_order": "none"}, "notes_on_the_results": {"notes": ["By Löwdin's projections, Sb1's p orbital along the axis of Vzz holds 1.25 electrons, and the two across it 1.26 each on average; Sb5's p orbital along the axis of Vzz holds 1.28 electrons, and the two across it 1.27 each on average; Sb7's p orbital along the axis of Vzz holds 1.24 electrons, and the two across it 1.25 each on average. These counts move charge from anions to cations, so they compare only between sites with like neighbours, and to about 0.03 electron. In our tests an imbalance of under 0.2 electron followed the gradient poorly.", "Where the asymmetry is near 1, Vzz's sign and axis say little.", "The remaining notes are on the crystal's structure and ground state.", "Without spin–orbit coupling, a narrow gap in r²SCAN of a compound of Sb, Te, Hg or Tl can be too wide as well as too narrow."]}, "run_times": {"this_property": ["r²SCAN single point with electric field gradients (24 atoms, 100 k-points): 59 s on 16 vCPUs (AMD EPYC).", "r²SCAN single point (24 atoms, 100 k-points): 83 s on 16 vCPUs (AMD EPYC).", "Together these used 38 vCPU-minutes."]}}